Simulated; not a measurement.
{"formula": "SrPtGa2Ge", "space_group": "Imm2", "property": "optical response and colour of a metal", "method": {"name": "r²SCAN", "program": "dft", "known_error": "In our tests on 21 metals, its reflectance near 633 nm missed the measured one by 4 percentage points in the median, but by 19 to 28 in copper, TiN and AuAl₂, and in an earlier test by 38 in VN."}, "notes": ["The spectrum is that of independent particles, without local fields or spin–orbit coupling. The free electrons' damping isn't calculated, but taken as 0.1 eV. The transitions between bands are smeared by 0.1 eV, and their lifetimes, which would smooth peaks and dips, are left out.", "A reflectance is a flat surface's at normal incidence, and the colour is that of its mirror reflection in daylight. They and ε are means over polarisations. The film is free-standing and has that mean ε, and the sunlight is AM1.5G. The sphere is far smaller than the wavelength, and a value for a range is a mean over photon energy.", "The lowest plasmon is taken as the first energy at which ε₁ rises through zero with an ε₂ under 2, or under 5 if that zero is sharp. The strongest peak of energy loss can lie far higher. Over 8 eV ε₁ often grazes zero, so the plasmon can be many eV wide, and another zero could have counted. Its energy hasn't been tested against measurement."], "structure": {"cell": {"a": 4.242, "b": 4.345, "c": 10.839}, "sites": [["Sr", "2a", 0, 0, 0], ["Pt", "2b", 0, 0.5, 0.2531], ["Ga", "2a", 0, 0, 0.6212], ["Ga", "2b", 0, 0.5, 0.7477], ["Ge", "2a", 0, 0, 0.3816]], "relaxed_in": "r²SCAN", "starting_structure": "a calculated one from the Alexandria database"}, "values": {"unscreened_plasma_energy_of_free_electrons_eV": 4.94, "least_unscreened_plasma_energy_over_polarisations_eV": 4.27, "polarisation_of_plasmon_and_onset": "along a", "lowest_plasmon_eV": 13.88, "interband_onset_eV": null, "reflectance_percent": {"450 nm": 55, "550 nm": 54, "633 nm": 52, "650 nm": 51}, "permittivity_at_633_nm": {"ε1": 4.6, "ε2": 22}, "interband_ε2": {"0.5 eV": 28, "0.75 eV": 24, "1 eV": 23, "1.25 eV": 21, "1.5 eV": 17, "2 eV": 22, "3 eV": 14, "5 eV": 6.7}, "colour_CIELAB": {"L*": 78, "a*": 0, "b*": -1, "C*": 1}, "sunlight_absorbed_by_an_opaque_piece_percent": 43, "daylight_through_a_10_nm_film_percent": 21, "width_of_hyperbolic_range_eV": 0.0, "absorption_of_a_small_sphere_in_water_um2_per_um3": {"400 to 700 nm": 14, "700 to 1350 nm": 6.8}, "mean_interband_ε2_from_800_to_2500_nm": 22}, "ground_state": {"method": "r²SCAN", "program": "dft", "energy_above_hull_meV_per_atom": 81, "magnetic_order": "none"}, "notes_on_the_results": {"notes": ["The free electrons' plasma energy is 4.94 eV (5.4 along a, 5.1 along b and 4.3 along c). The plasmon is given for light polarised along a, where the crystal conducts best. That polarisation's ε₁ first rises through zero at 1.37 eV, but with an ε₂ of 21 that is too damped to count as a plasmon. The lowest zero that is sharp, or has little loss, is the plasmon at 13.88 eV.", "Up to 8 eV, the mean ε₂ of the transitions between bands has local peaks of 28 at 0.5 eV, 22 at 2.0 eV and 8.4 at 5.5 eV. For light polarised along a, the ε₂ of the transitions between bands is already over 1 at 0.3 eV, the lowest energy that is looked at, so no onset is given. A clear window, in which it stays under 1 just above the plasmon, is looked for only where the plasmon lies under 5 eV.", "At 633 nm, depending on the polarisation, it reflects 53% along a, 52% along b and 51% along c, a contrast of 3 points by the unrounded values.", "The absorption of a small sphere of it in water has no strong, clear peak between 0.5 and 5 eV, but rises to 65 μm² per μm³ by 5 eV. The sphere's plasmon needs ε₁ near −3.5 and a small ε₂.", "From 3.28 eV to 3.71 eV, ε₁ is negative for one polarisation and positive for another, and that is the widest of several such stretches. But to count as hyperbolic it has to be larger in size than ε₂ in both, and no such range is 0.05 eV wide. Within that stretch it comes nearest at 3.56 eV, where ε is −3.3 + 8.5i along a, −1.8 + 10i along b and 1.4 + 11i along c."]}, "run_times": {"this_property": ["r²SCAN single point with independent-particle optics (5 atoms, 576 k-points, 75 bands, k·p interpolation between the k-points): 1.7 min on 4 vCPUs (AMD EPYC)."]}}